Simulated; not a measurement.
{"series": "Permittivity and gap: rutile TiO₂ with 1 Al for Ti in 8 formula units, made neutral, in the lowest arrangement found, as a (110) film at −2% biaxial strain", "what_changes": "what makes it neutral", "about": "These values are gathered from the members' own records, and the series may have further members that aren't given here. A pair of members is compared in the methods that have both. The methods disagree on it if two put it in opposite orders, each by more than any stated margin, and it's otherwise too close to tell if one is within that margin. Signs are counted likewise. A percentage is null where the mean size is within the margin. Agreement between methods doesn't show that they're right.", "quantities": [{"quantity": "1000 over the static permittivity normal to the film", "methods_and_checks": ["DFT in VASP at 0 K, in small ordered cells, from structures that the learned potential PET-MAD proposed. Each functional has its own relaxations. A ferroelectric cell's permittivity is that of one frozen domain. So a dopant or strain that makes it more polar can lower it here, and yet raise it at room temperature, by bringing the Curie point nearer. No such permittivity has a check against measurements. Of the checks against measurements that bear on such cells, r²SCAN+rVV10 passed 1 and missed 4, as the members' records say. It missed the check of changes with doping and alloying. A doped cell is one arrangement in one shape of cell, either of which can decide the sign of a change. Undoped rutile TiO₂ is much too soft here. Its permittivity in r²SCAN+rVV10 is about 270 along a and 440 along c, against a measured 90 and 167 at room temperature, and 115 and 251 at 4 K (Samara and Peercy). So it probably turns polar too readily with strain or dopants. In PBEsol even the stress-free crystal distorts, by its vibration at (½, ½, ¼), which the real one doesn't."], "members": [{"member": "1 F for O", "note": "By formal charges, its ions' shifts give a polarisation in µC/cm² of 12.1 in r²SCAN+rVV10, 14 in PBEsol and 11.5 in the LDA. Its own record lists a doubt.", "r²SCAN+rVV10": 11.6, "PBEsol": 12.8, "LDA": 12.4}, {"member": "1 Ta for Ti", "note": "As the cell repeats, its added Al and Ta atoms form endless rows of sites under 4.7 Å apart. By formal charges, its ions' shifts give a polarisation in µC/cm² of 4.6 in r²SCAN+rVV10, 4.7 in PBEsol and 4.9 in the LDA. Its own record lists a doubt.", "r²SCAN+rVV10": 9.8, "PBEsol": 10.8, "LDA": 10.6}, {"member": "1 interstitial H", "note": "By formal charges, its ions' shifts give a polarisation in µC/cm² of 14.1 in r²SCAN+rVV10, 15.5 in PBEsol and 11.8 in the LDA. Its own record lists a doubt.", "r²SCAN+rVV10": 16.5, "PBEsol": 16.9, "LDA": 14.4}], "agreement": {"margin": 0.4, "all methods": {"on_each_member's_sign": {"agree": 3, "disagree": 0}, "on_each_pair's_order": {"agree": 3, "disagree": 0}}, "PBEsol against r²SCAN+rVV10": {"on_each_member's_sign": {"agree": 3, "disagree": 0}, "on_each_pair's_order": {"agree": 3, "disagree": 0}, "mean_difference": 0.867, "mean_absolute_difference_as_percent_of_the_mean_size": 6.9, "mean_absolute_difference_in_changes_between_members_as_percent_of_their_mean_size": 11.9}, "LDA against r²SCAN+rVV10": {"on_each_member's_sign": {"agree": 3, "disagree": 0}, "on_each_pair's_order": {"agree": 3, "disagree": 0}, "mean_difference": -0.167, "mean_absolute_difference_as_percent_of_the_mean_size": 9.8, "mean_absolute_difference_in_changes_between_members_as_percent_of_their_mean_size": 43.3}}}, {"quantity": "1000 over the mean static permittivity", "methods_and_checks": ["DFT in VASP at 0 K, in small ordered cells, from structures that the learned potential PET-MAD proposed. Each functional has its own relaxations. A ferroelectric cell's permittivity is that of one frozen domain. So a dopant or strain that makes it more polar can lower it here, and yet raise it at room temperature, by bringing the Curie point nearer. No such permittivity has a check against measurements. Of the checks against measurements that bear on such cells, r²SCAN+rVV10 passed 1 and missed 4, as the members' records say. It missed the check of changes with doping and alloying. A doped cell is one arrangement in one shape of cell, either of which can decide the sign of a change. Undoped rutile TiO₂ is much too soft here. Its permittivity in r²SCAN+rVV10 is about 270 along a and 440 along c, against a measured 90 and 167 at room temperature, and 115 and 251 at 4 K (Samara and Peercy). So it probably turns polar too readily with strain or dopants. In PBEsol even the stress-free crystal distorts, by its vibration at (½, ½, ¼), which the real one doesn't."], "members": [{"member": "1 F for O", "note": "By formal charges, its ions' shifts give a polarisation in µC/cm² of 12.1 in r²SCAN+rVV10, 14 in PBEsol and 11.5 in the LDA. Its own record lists a doubt.", "r²SCAN+rVV10": 17.5, "PBEsol": 17.7, "LDA": 18.0}, {"member": "1 Ta for Ti", "note": "As the cell repeats, its added Al and Ta atoms form endless rows of sites under 4.7 Å apart. By formal charges, its ions' shifts give a polarisation in µC/cm² of 4.6 in r²SCAN+rVV10, 4.7 in PBEsol and 4.9 in the LDA. Its own record lists a doubt.", "r²SCAN+rVV10": 15.6, "PBEsol": 15.8, "LDA": 16.1}, {"member": "1 interstitial H", "note": "By formal charges, its ions' shifts give a polarisation in µC/cm² of 14.1 in r²SCAN+rVV10, 15.5 in PBEsol and 11.8 in the LDA. Its own record lists a doubt.", "r²SCAN+rVV10": 19.3, "PBEsol": 18.4, "LDA": 17.8}], "agreement": {"margin": 0.4, "all methods": {"on_each_member's_sign": {"agree": 3, "disagree": 0}, "on_each_pair's_order": {"agree": 2, "disagree": 0, "too_close_to_tell": 1}}, "PBEsol against r²SCAN+rVV10": {"on_each_member's_sign": {"agree": 3, "disagree": 0}, "on_each_pair's_order": {"agree": 3, "disagree": 0}, "mean_difference": -0.167, "mean_absolute_difference_as_percent_of_the_mean_size": 2.5, "mean_absolute_difference_in_changes_between_members_as_percent_of_their_mean_size": 29.7}, "LDA against r²SCAN+rVV10": {"on_each_member's_sign": {"agree": 3, "disagree": 0}, "on_each_pair's_order": {"agree": 2, "disagree": 0, "too_close_to_tell": 1}, "mean_difference": -0.167, "mean_absolute_difference_as_percent_of_the_mean_size": 4.8, "mean_absolute_difference_in_changes_between_members_as_percent_of_their_mean_size": 54.1}}}, {"quantity": "the permittivity between fields of ±1 MV/cm normal to the film", "methods_and_checks": ["DFT in VASP at 0 K, in small ordered cells, from structures that the learned potential PET-MAD proposed. Each functional has its own relaxations. Of the checks against measurements that bear on such cells, r²SCAN+rVV10 passed none and missed 1, as the members' records say. A doped cell is one arrangement in one shape of cell, either of which can decide the sign of a change."], "members": [{"member": "1 F for O", "note": "Its own record lists a doubt.", "r²SCAN+rVV10": 86.6, "PBEsol": 93.9, "LDA": 84.4}, {"member": "1 Ta for Ti", "note": "As the cell repeats, its added Al and Ta atoms form endless rows of sites under 4.7 Å apart. Its own record lists a doubt.", "r²SCAN+rVV10": 103.0, "PBEsol": 95.6, "LDA": 101.0}, {"member": "1 interstitial H", "note": "Its own record lists a doubt.", "r²SCAN+rVV10": 64.1, "PBEsol": 64.1, "LDA": 72.7}], "agreement": {"margin": 2.9, "all methods": {"on_each_member's_sign": {"agree": 3, "disagree": 0}, "on_each_pair's_order": {"agree": 2, "disagree": 0, "too_close_to_tell": 1}}, "PBEsol against r²SCAN+rVV10": {"on_each_member's_sign": {"agree": 3, "disagree": 0}, "on_each_pair's_order": {"agree": 2, "disagree": 0, "too_close_to_tell": 1}, "mean_difference": -0.0333, "mean_absolute_difference_as_percent_of_the_mean_size": 5.8, "mean_absolute_difference_in_changes_between_members_as_percent_of_their_mean_size": 37.8}, "LDA against r²SCAN+rVV10": {"on_each_member's_sign": {"agree": 3, "disagree": 0}, "on_each_pair's_order": {"agree": 3, "disagree": 0}, "mean_difference": 1.47, "mean_absolute_difference_as_percent_of_the_mean_size": 5.0, "mean_absolute_difference_in_changes_between_members_as_percent_of_their_mean_size": 27.8}}}, {"quantity": "the gap, in eV", "methods_and_checks": ["DFT in VASP at 0 K, in small ordered cells, from structures that the learned potential PET-MAD proposed. Each functional has its own relaxations, but for the hybrids and any G₀W₀, which are on the r²SCAN+rVV10 structures. Of the checks against measurements that bear on such cells, HSE06 passed 1 and missed none, as the members' records say. A doped cell is one arrangement in one shape of cell, either of which can decide the sign of a change."], "members": [{"member": "1 F for O", "note": "Its own record lists a doubt.", "r²SCAN+rVV10": 2.49, "PBEsol": 2.13, "LDA": 2.07, "HSE06": 3.71, "dielectric-dependent hybrid": 3.54}, {"member": "1 Ta for Ti", "note": "As the cell repeats, its added Al and Ta atoms form endless rows of sites under 4.7 Å apart. Its own record lists a doubt.", "r²SCAN+rVV10": 2.41, "PBEsol": 2.03, "LDA": 1.98, "HSE06": 3.62, "dielectric-dependent hybrid": 3.44}, {"member": "1 interstitial H", "note": "Its own record lists a doubt.", "r²SCAN+rVV10": 2.64, "PBEsol": 2.28, "LDA": 2.29, "HSE06": 3.86, "dielectric-dependent hybrid": 3.67}], "agreement": {"margin": 0.02, "all methods": {"on_each_member's_sign": {"agree": 3, "disagree": 0}, "on_each_pair's_order": {"agree": 3, "disagree": 0}}, "PBEsol against r²SCAN+rVV10": {"on_each_member's_sign": {"agree": 3, "disagree": 0}, "on_each_pair's_order": {"agree": 3, "disagree": 0}, "mean_difference": -0.367, "mean_absolute_difference_as_percent_of_the_mean_size": 14.6, "mean_absolute_difference_in_changes_between_members_as_percent_of_their_mean_size": 8.7}, "LDA against r²SCAN+rVV10": {"on_each_member's_sign": {"agree": 3, "disagree": 0}, "on_each_pair's_order": {"agree": 3, "disagree": 0}, "mean_difference": -0.4, "mean_absolute_difference_as_percent_of_the_mean_size": 15.9, "mean_absolute_difference_in_changes_between_members_as_percent_of_their_mean_size": 34.8}, "HSE06 against r²SCAN+rVV10": {"on_each_member's_sign": {"agree": 3, "disagree": 0}, "on_each_pair's_order": {"agree": 3, "disagree": 0}, "mean_difference": 1.22, "mean_absolute_difference_as_percent_of_the_mean_size": 48.4, "mean_absolute_difference_in_changes_between_members_as_percent_of_their_mean_size": 4.3}, "dielectric-dependent hybrid against r²SCAN+rVV10": {"on_each_member's_sign": {"agree": 3, "disagree": 0}, "on_each_pair's_order": {"agree": 3, "disagree": 0}, "mean_difference": 1.04, "mean_absolute_difference_as_percent_of_the_mean_size": 41.2, "mean_absolute_difference_in_changes_between_members_as_percent_of_their_mean_size": 8.7}}}]}